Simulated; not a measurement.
{"step": "SiSiSi* → Si2* + Si*", "face": "Rh(111)", "about": "Part of a survey of atoms and small clusters of C, B, Si and P, some with N or O, which a precursor or co-reactant might leave in the thermal atomic layer deposition of Rh on itself. The slab was cut from the crystal at rev-vdW-DF2's lattice (a = 3.811 Å), and is 6.6 Å thick, with its lowest 50% of atoms held. In rev-vdW-DF2's tests of this slab with Cl, CO and an adatom, a finer k-mesh than the energies' moved an energy of adsorption by up to 0.01 eV (0.6%), a wider cell (where the site was the same) by 0.04 eV (2.1%), and more held layers by 0.06 eV (3.0%), where the percentages are of those energies' mean size. The clean slab has no moment in rev-vdW-DF2, but r²SCAN+rVV10 has a magnetic state that is 3 meV an atom lower, which isn't used.", "method": "Plane-wave PAW DFT in our DFT code. rev-vdW-DF2 made the structures and vibrations, from starts that learned potentials proposed, and r²SCAN+rVV10, optB88-vdW and RPBE are single points on those structures. optB88-vdW is close kin to rev-vdW-DF2, so their agreement shows little, and RPBE has no dispersion, so it binds large fragments too weakly. A star marks what is adsorbed. Each fragment is alone in its cell on a clean face, where a film that grows is crowded and rough. Energies are electronic, with no zero-point energy unless they say so. The slab is Rh64, with its lowest 32 atoms held, in a cell of 1.01 nm² by 22.5 Å, with a dipole correction. Its k-mesh is 2×2 shifted for structures and 3×3 shifted for energies, which are extrapolated from a Gaussian smearing of 0.2 eV. Each energy had a search for lower electronic states. rev-vdW-DF2's also tested for a magnet, and the other methods have spin only where it found one. Wavenumbers are with the slab held still, so by the reduced mass the stretch of a bond to one of its atoms is too low, by up to about half where that atom is much the lighter. Reactants and products are each at their lowest found, and apart, from runs that aren't among those timed here. Atoms count as bonded within 1.22 times the sum of their covalent radii plus 0.1 Å, and hollows of different stacking aren't told apart.", "search": "The learned potential PET-MAD began 18 scans and 40 guesses with the bonds half made, and refined the lowest, which it also tried at 24 other places. Another learned potential climbed from 32 copies of the lowest tops. DFT tried 2 of the lowest paths, and a lower one may exist. Moves between sites and conformers are taken to be faster than the step. One calculator jumped between all these structures, which is the likely cause of any warning on its trajectory's energy.", "known_errors": ["Against 15 barriers of small molecules on Ru, Rh, Ir and NiAl, derived from measurements (three are those of functionals that match molecular beams, one of them RPBE), the mean absolute error was 0.41 eV (46% of the mean size) in rev-vdW-DF2, 0.50 (55%) in r²SCAN+rVV10, 0.35 (39%) in optB88-vdW and 0.16 (18%) in RPBE. On average rev-vdW-DF2 put the 7 from the gas 0.56 eV (77%) too low, the 5 splittings on the surface 0.29 eV (31%) too low and the 3 recombinations 0.28 eV (22%) too high. In rev-vdW-DF2, 29 differences between them of over 0.2 eV (0.87 on average) were 58% off, and 86% had the right sign. So rev-vdW-DF2 missed our pass mark (0.2 eV and 25%, with differences under 50% off and 85% right in sign). RPBE met it. Trends between faces are barely tested. No measured case had a halogen, a precursor or a large ligand, or was on Mo or a silicide.", "No measured case had B, Si, P, a bare cluster or a C–C scission, and the error in an energy of formation grows with each atom.", "A random 162 steps were searched again on PET-MAD alone, about three times as hard and from another seed. In rev-vdW-DF2 its top was over 0.1 eV lower (about 14% of a typical barrier) in 24, and that much higher in 11. Only 10 of the lower ones were converged saddles that lead to the products, and those were at most 0.5 eV lower.", "As a test of the program alone, VASP made r²SCAN+rVV10 single points on the same structures for 1099 steps of smaller fragments without spin. Its barriers differed from our DFT code's by a mean 0.004 eV (0.6% of their mean size), and by at most 0.03."], "outcome": "The top is a saddle that was converged on DFT's forces, with a negative curvature along its mode. DFT relaxations from its two sides gave the structures before and after it. Those could stop at 0.05 eV/Å, so either may be a shelf and no true minimum.", "top_above_the_reactants_eV": {"rev-vdW-DF2": 0.12, "r²SCAN+rVV10": 0.17, "optB88-vdW": 0.09, "RPBE": 0.16, "range": "0.08 eV, 59% of their mean size (0.08 eV without RPBE)"}, "reaction_energy_eV": {"rev-vdW-DF2": -0.12, "r²SCAN+rVV10": -0.15, "optB88-vdW": -0.14, "RPBE": -0.06, "range": "0.09 eV, 77% of their mean size (0.03 eV without RPBE)", "signs": "agree"}, "rates": {"about": "By transition-state theory, at kT/h over the highest in free energy of the top and the two sides, with no tunnelling, diffusion or count of equivalent paths. Where two fragments meet, a constant is per site, and is to be multiplied by both coverages. The adsorbate's atoms vibrate harmonically on a rigid slab, with imaginary modes and those under 50 cm⁻¹ raised to that, which understates the entropy of what is loosely bound.", "°C": [200, 300, 400], "forward": {"rev-vdW-DF2_zero_point_change_to_the_top_eV": -0.01, "rev-vdW-DF2_prefactor_over_the_top_at_300_°C_per_s": "3.3e+12", "log10_rate_constant_per_s": {"rev-vdW-DF2": [11.3, 11.5, 11.7], "r²SCAN+rVV10": [10.8, 11.1, 11.3], "optB88-vdW": [11.6, 11.8, 11.9], "RPBE": [10.9, 11.2, 11.4], "range": [0.8, 0.7, 0.6], "range_without_RPBE": [0.8, 0.7, 0.6]}}, "backward": {"rev-vdW-DF2_zero_point_change_to_the_top_eV": -0.01, "rev-vdW-DF2_prefactor_over_the_top_at_300_°C_per_s": "4.4e+12", "log10_rate_constant_per_s": {"rev-vdW-DF2": [10.1, 10.6, 10.9], "r²SCAN+rVV10": [9.3, 9.9, 10.3], "optB88-vdW": [10.2, 10.7, 11.0], "RPBE": [10.4, 10.8, 11.1], "range": [1.1, 0.9, 0.8], "range_without_RPBE": [0.9, 0.8, 0.7]}}}, "in_rev-vdW-DF2": {"apart": {"SiSiSi*": "Si to 3 Rh (×3)", "Si*": "Si to 3 Rh", "Si2*": "Si to 3 Rh (×2)"}, "along_the_path": {"before": {"eV_against_the_top_on_the_structures_mesh": -0.18, "parting_Si2–Si3_Å": 2.77, "bonded": "Si to 3 Rh (×3)"}, "top": {"eV_against_the_top_on_the_structures_mesh": 0.0, "parting_Si2–Si3_Å": 3.42, "bonded": "Si to 3 Rh (×2); Si to 4 Rh"}, "after": {"eV_against_the_top_on_the_structures_mesh": -0.16, "parting_Si2–Si3_Å": 4.01, "bonded": "Si to 3 Rh (×3)"}}, "at_the_top": {"bonds_to_the_slab_Å": {"Si1–Rh(s)": [2.31, 2.31, 2.38], "Si2–Rh(s)": [2.31, 2.33, 2.37], "Si3–Rh(s)": [2.27, 2.27, 2.8, 2.9]}, "own_bonds_Å": {"Si1–Si2": 2.91}, "bader_charge_e": 2.22, "bader_charges_e": {"Si1": 0.74, "Si2": 0.72, "Si3": 0.75}, "work_function_eV": {"clean": 5.43, "with_it": 5.18}, "d_band_centre_of_the_bonded_atoms_when_clean_eV": -1.77, "largest_move_of_a_slab_atom_Å": 0.16, "wavenumbers_cm-1": "108i 167 193 207 213 251 317 322 337", "structure_Å": "Si1 0.00 0.00 1.76; Si2 -1.51 -2.49 1.79; Si3 -0.11 -5.61 1.79; Rh(s) -0.12 1.57 0.06; Rh(s) 1.31 -0.88 0.06; Rh(s) -1.50 -0.82 0.10; Rh(s) -2.88 -3.18 0.06; Rh(s) -0.06 -3.23 0.14; Rh(s) -0.12 -7.82 0.07; Rh(s) -1.55 -5.53 0.04; Rh(s) 1.32 -5.53 0.04"}}, "doubts": ["Some of these results are doubtful; see the notes after them."], "notes_on_the_results": {"doubts": ["SiSiSi* has Si and Si 2.81 Å apart, well beyond a single bond, so they're neighbours with at most a weak bond, and parting them may be no more than a hop.", "Si2* has Si and Si 2.89 Å apart, well beyond a single bond, so they're neighbours with at most a weak bond, and parting them may be no more than a hop."]}, "run_times": ["a search for a fragment's poses with the learned potential PET-MAD (67 atoms): 375 s on 16 vCPUs (AMD EPYC).", "a search for a step's saddles with the learned potential PET-MAD (67 atoms): 319 s on 16 vCPUs (AMD EPYC).", "rev-vdW-DF2 search for a saddle and its ends in our DFT code, with the learned potential PET-MAD choosing the steps (67 atoms): 350 s on 16 vCPUs (AMD EPYC).", "rev-vdW-DF2 relaxation of a slab in our DFT code (64 atoms): 27 s on 16 vCPUs (AMD EPYC).", "rev-vdW-DF2 single point on a slab in our DFT code, with a search for lower electronic states, 3 runs (64 to 67 atoms): 21 to 326 s each on 16 vCPUs (AMD EPYC, Intel Xeon).", "r²SCAN+rVV10 single point on a slab in our DFT code, with a search for lower electronic states, 2 runs (64 to 67 atoms): 103 to 115 s each on 16 vCPUs (AMD EPYC).", "optB88-vdW single point on a slab in our DFT code, with a search for lower electronic states, 2 runs (64 to 67 atoms): 43 to 77 s each on 16 vCPUs (AMD EPYC, Intel Xeon).", "RPBE single point on a slab in our DFT code, with a search for lower electronic states, 2 runs (64 to 67 atoms): 26 to 38 s each on 16 vCPUs (AMD EPYC).", "searches for saddles and their ends with a learned potential, and not DFT (67 atoms): 11 s on one shared H100.", "rev-vdW-DF2 force constants of an adsorbate by finite differences in our DFT code (67 atoms): 255 s on 16 vCPUs (AMD EPYC)."]}